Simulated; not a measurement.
{"formula": "Y2HfN3", "space_group": "Immm", "property": "optical response and colour of a metal", "method": {"name": "r²SCAN", "program": "dft", "known_error": "In our tests on 21 metals, its reflectance near 633 nm missed the measured one by 4 percentage points in the median, but by 19 to 28 in copper, TiN and AuAl₂, and in an earlier test by 38 in VN."}, "notes": ["The spectrum is that of independent particles, without local fields or spin–orbit coupling. The free electrons' damping isn't calculated, but taken as 0.1 eV. The transitions between bands are smeared by 0.1 eV, and their lifetimes, which would smooth peaks and dips, are left out.", "A reflectance is a flat surface's at normal incidence, and the colour is that of its mirror reflection in daylight. They and ε are means over polarisations. The film is free-standing and has that mean ε, and the sunlight is AM1.5G. The sphere is far smaller than the wavelength, and a value for a range is a mean over photon energy. The dip is the lowest clear local minimum from 390 to 750 nm, and its place is only rough.", "The lowest plasmon is taken as the first energy at which ε₁ rises through zero with an ε₂ under 2, or under 5 if that zero is sharp. The strongest peak of energy loss can lie far higher."], "caution": "The crystal's structure or ground state is in some doubt; see the notes after the results.", "structure": {"cell": {"a": 3.338, "b": 4.76, "c": 10.132}, "sites": [["Y", "4i", 0, 0, 0.3331], ["Hf", "2a", 0, 0, 0], ["N", "2d", 0.5, 0, 0.5], ["N", "4j", 0.5, 0, 0.152]], "relaxed_in": "r²SCAN", "starting_structure": "a calculated one, made by putting other elements into a structure from the Materials Project or the Crystallography Open Database and relaxing it with the learned potential PET-OMat"}, "values": {"unscreened_plasma_energy_of_free_electrons_eV": 5.29, "least_unscreened_plasma_energy_over_polarisations_eV": 5.13, "polarisation_of_plasmon_and_onset": "none, as they are those of the mean ε", "lowest_plasmon_eV": 2.09, "interband_onset_eV": null, "width_of_clear_window_above_plasmon_eV": 0.76, "reflectance_percent": {"450 nm": 14, "550 nm": 2, "633 nm": 58, "650 nm": 67}, "permittivity_at_633_nm": {"ε1": -1.2, "ε2": 0.71}, "dip_in_reflectance": {"wavelength_nm": 550, "reflectance_percent": 2}, "interband_ε2": {"0.5 eV": 9.6, "0.75 eV": 4.5, "1 eV": 3.6, "1.25 eV": 1.4, "1.5 eV": 0.76, "2 eV": 0.32, "3 eV": 1.6, "5 eV": 4.3}, "plasmonic_quality_−ε1/ε2_at_633_nm": 1.6, "colour_CIELAB": {"L*": 42, "a*": 63, "b*": -3, "C*": 63}, "sunlight_absorbed_by_an_opaque_piece_percent": 41, "daylight_through_a_10_nm_film_percent": 94, "width_of_hyperbolic_range_eV": 0.0, "absorption_of_a_small_sphere_in_water_um2_per_um3": {"400 to 700 nm": 16, "700 to 1350 nm": 29}, "mean_interband_ε2_from_800_to_2500_nm": 3.4}, "ground_state": {"method": "r²SCAN", "program": "dft", "energy_above_hull_meV_per_atom": 22, "magnetic_order": "none"}, "notes_on_the_results": {"notes": ["The free electrons' plasma energy is 5.29 eV (5.3 along a, 5.5 along b and 5.1 along c). With the transitions between bands, the lowest plasmon lies at 2.09 eV, where the mean ε₁ rises through zero and ε₂, with the free electrons' part, is 0.58. By axis, the lowest plasmons are: 2.11 eV along a, 2.04 eV along b and 2.12 eV along c.", "The mean ε₂ of the transitions between bands is already over 1 at 0.3 eV, the lowest energy that is looked at, so no onset is given. But it falls under 1 higher up. Counting only energies below 5 eV, it stays there longest from 1.38 eV, and that stretch ends at 2.85 eV. It stays under 1 from the plasmon up to 2.85 eV, which is a clear window of 0.76 eV.", "At 633 nm, by axis, ε is −1.4 + 0.62i along a, −0.72 + 0.50i along b and −1.4 + 1.0i along c. Depending on the polarisation, it reflects 66% along a, 54% along b and 54% along c, a contrast of 12 points.", "Between 0.5 and 5 eV, a small sphere of it in water absorbs with its most prominent peak at 1.75 eV, where its cross-section for each volume is 163 μm² per μm³ and ε is −3.7 + 0.85i for the polarisation that absorbs most. The sphere's plasmon needs ε₁ near −3.5 and a small ε₂.", "From 2.05 eV to 2.12 eV, ε₁ is negative for one polarisation and positive for another. But to count as hyperbolic it has to be larger in size than ε₂ in both, and no such range is 0.05 eV wide. Within that stretch it comes nearest at 2.07 eV, where ε is −0.35 + 0.53i along a, 0.24 + 0.43i along b and −0.42 + 0.85i along c.", "The remaining notes are on the crystal's structure and ground state.", "Another structure of this formula, one from OQMD in space group P-3m1, lies 13 meV per atom below the crystal."]}, "run_times": {"this_property": ["r²SCAN single point with independent-particle optics (6 atoms, 960 k-points, 41 empty bands): 16 min on 4 vCPUs (AMD EPYC)."]}}